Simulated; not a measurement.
{"step": "AlH(Me-amd)* → AlH* + Me-amd*", "abbreviations": {"Me-amd": "N,N'-dimethylacetamidinate, C4H9N2"}, "face": "Co(0001)", "about": "Part of a network of reactions for the thermal atomic layer deposition of Co on itself. The slab was cut from the crystal at rev-vdW-DF2's lattice (a = 2.478, c = 4.003 Å), and is 6.0 Å thick, with its lowest 50% of atoms held. It's a magnet in rev-vdW-DF2, with up to 1.7 μB on an atom, and the learned potentials that proposed its structures take no spin. In rev-vdW-DF2's tests of this slab with Cl, CO and an adatom, a finer k-mesh than the energies' moved an energy of adsorption by up to 0.02 eV (1.2%), a wider cell (where the site was the same) by 0.01 eV (0.7%), and more held layers by 0.02 eV (0.9%), where the percentages are of those energies' mean size. r²SCAN+rVV10 makes the clean slab a stronger magnet than rev-vdW-DF2 does (1.80 μB an atom against 1.67), and can stand apart on it: counted from CH₄ and H₂, it puts a C atom 0.67 eV higher, against at most 0.13 on the pure metals without spin.", "method": "Plane-wave PAW DFT in our DFT code. rev-vdW-DF2 made the structures and vibrations, from starts that learned potentials proposed, and r²SCAN+rVV10, optB88-vdW and RPBE are single points on those structures. optB88-vdW is close kin to rev-vdW-DF2, so their agreement shows little, and RPBE has no dispersion, so it binds large fragments too weakly. A star marks what is adsorbed. Each fragment is alone in its cell on a clean face, where a film that grows is crowded and rough. Energies are electronic, with no zero-point energy unless they say so. The slab is Co64, with its lowest 32 atoms held, in a cell of 0.85 nm² by 22.5 Å, with a dipole correction. Its k-mesh is 2×2 shifted for structures and 3×3 shifted for energies, which are extrapolated from a Gaussian smearing of 0.2 eV. Each energy had a search for lower electronic states. rev-vdW-DF2's also tested for a magnet, and the other methods have spin only where it found one. Wavenumbers are with the slab held still, so by the reduced mass the stretch of a bond to one of its atoms is too low, by up to about half where that atom is much the lighter. Reactants and products are each at their lowest found, and apart, from runs that aren't among those timed here. Atoms count as bonded within 1.22 times the sum of their covalent radii plus 0.1 Å, and hollows of different stacking aren't told apart.", "search": "The learned potential PET-MAD began 32 scans, and refined the lowest, which it also tried at 24 other places. Another learned potential climbed from 32 copies of the lowest tops. DFT tried 2 of the lowest paths, and a lower one may exist. Moves between sites and conformers are taken to be faster than the step. One calculator jumped between all these structures, which is the likely cause of any warning on its trajectory's energy.", "known_errors": ["Against 15 barriers of small molecules on Ru, Rh, Ir and NiAl, derived from measurements (three are those of functionals that match molecular beams, one of them RPBE), the mean absolute error was 0.41 eV (46% of the mean size) in rev-vdW-DF2, 0.50 (55%) in r²SCAN+rVV10, 0.35 (39%) in optB88-vdW and 0.16 (18%) in RPBE. On average rev-vdW-DF2 put the 7 from the gas 0.56 eV (77%) too low, the 5 splittings on the surface 0.29 eV (31%) too low and the 3 recombinations 0.28 eV (22%) too high. In rev-vdW-DF2, 29 differences between them of over 0.2 eV (0.87 on average) were 58% off, and 86% had the right sign. So rev-vdW-DF2 missed our pass mark (0.2 eV and 25%, with differences under 50% off and 85% right in sign). RPBE met it. Trends between faces are barely tested. No measured case had a halogen, a precursor or a large ligand, or was on Mo or a silicide.", "In all 26 whole reactions that were checked against tabulated enthalpies (of metal halides, carbonyls and RuO₄), all four methods put the way from the gaseous precursor to the film too far uphill, by a mean 1.6 to 1.9 eV a molecule (47% to 57% of the mean size). Their spread doesn't show this error, and how it's shared among the steps is unknown.", "A random 162 steps were searched again on PET-MAD alone, about three times as hard and from another seed. In rev-vdW-DF2 its top was over 0.1 eV lower (about 14% of a typical barrier) in 24, and that much higher in 11. Only 10 of the lower ones were converged saddles that lead to the products, and those were at most 0.5 eV lower.", "As a test of the program alone, VASP made r²SCAN+rVV10 single points on the same structures for 1099 steps of smaller fragments without spin. Its barriers differed from our DFT code's by a mean 0.004 eV (0.6% of their mean size), and by at most 0.03."], "outcome": "The top is a saddle that was converged on DFT's forces, with a negative curvature along its mode. DFT relaxations from its two sides gave the structures before and after it. Those could stop at 0.05 eV/Å, so either may be a shelf and no true minimum.", "top_above_the_reactants_eV": {"rev-vdW-DF2": 0.95, "r²SCAN+rVV10": 0.96, "optB88-vdW": 1.04, "RPBE": 2.1, "range": "1.15 eV, 91% of their mean size (0.09 eV without RPBE)"}, "reaction_energy_eV": {"rev-vdW-DF2": 0.81, "r²SCAN+rVV10": 0.76, "optB88-vdW": 0.83, "RPBE": 1.55, "range": "0.79 eV, 80% of their mean size (0.07 eV without RPBE)", "signs": "agree"}, "rates": {"about": "By transition-state theory, at kT/h over the highest in free energy of the top and the two sides, with no tunnelling, diffusion or count of equivalent paths. Where two fragments meet, a constant is per site, and is to be multiplied by both coverages. The adsorbate's atoms vibrate harmonically on a rigid slab, with imaginary modes and those under 50 cm⁻¹ raised to that, which understates the entropy of what is loosely bound.", "°C": [200, 300, 400], "forward": {"rev-vdW-DF2_zero_point_change_to_the_top_eV": -0.03, "rev-vdW-DF2_prefactor_over_the_top_at_300_°C_per_s": "8.4e+09", "log10_rate_constant_per_s": {"rev-vdW-DF2": [0.1, 1.8, 2.9], "r²SCAN+rVV10": [0.0, 1.7, 2.9], "optB88-vdW": [-0.8, 1.0, 2.3], "RPBE": [-12.1, -8.3, -5.6], "range": [12.2, 10.1, 8.5], "range_without_RPBE": [0.9, 0.8, 0.6]}}, "backward": {"rev-vdW-DF2_zero_point_change_to_the_top_eV": -0.02, "rev-vdW-DF2_prefactor_over_the_top_at_300_°C_per_s": "1.9e+11", "log10_rate_constant_per_s": {"rev-vdW-DF2": [10.0, 10.2, 10.3], "r²SCAN+rVV10": [9.4, 9.7, 9.9], "optB88-vdW": [9.3, 9.6, 9.9], "RPBE": [5.7, 6.6, 7.3], "range": [4.3, 3.6, 3.0], "range_without_RPBE": [0.7, 0.6, 0.4]}}}, "in_rev-vdW-DF2": {"apart": {"AlH(Me-amd)*": "Al to 3 Co; H to 1 Co", "AlH*": "Al to 3 Co", "Me-amd*": "N to 2 Co; N to 1 Co"}, "along_the_path": {"before": {"eV_against_the_top_on_the_structures_mesh": -0.19, "parting_Al1–N12_Å": 2.02, "bonded": "Al to 3 Co; N to 2 Co; C to 1 Co; N to 1 Co"}, "top": {"eV_against_the_top_on_the_structures_mesh": 0.0, "parting_Al1–N12_Å": 2.57, "bonded": "Al to 3 Co; N to 2 Co (×2); C to 1 Co"}, "after": {"eV_against_the_top_on_the_structures_mesh": -0.03, "parting_Al1–N12_Å": 3.25, "bonded": "Al to 4 Co; N to 2 Co (×2); C to 1 Co"}}, "at_the_top": {"bonds_to_the_slab_Å": {"Al1–Co(s)": [2.32, 2.38, 2.56], "N6–Co(s)": [1.96, 2.02], "C7–Co(s)": [2.04], "N12–Co(s)": [2.06, 2.11]}, "own_bonds_Å": {"C2–N6": 1.48, "N6–C7": 1.41, "C7–C8": 1.51, "C7–N12": 1.4, "N12–C13": 1.48, "Al1–H17": 1.6}, "bader_charge_e": 0.2, "bader_charges_e": {"Al1": 1.67, "C2": 0.3, "N6": -1.04, "C7": 0.62, "C8": 0.02, "N12": -1.09, "C13": 0.27}, "work_function_eV": {"clean": 5.21, "with_it": 3.96}, "d_band_centre_of_the_bonded_atoms_when_clean_eV": -1.39, "moment_of_the_cell_μB": {"clean": 106.89, "with_it": 105.15}, "largest_move_of_a_slab_atom_Å": 0.2, "wavenumbers_cm-1": "31i 98 122 128 138 147 189 202 222 249 260 274 294 325 335 381 400 475 502 539 566 739 892 988 997 1036 1068 1074 1084 1117 1215 1246 1347 1381 1388 1403 1408 1420 1425 1433 1449 1827 2883 2903 2913 2948 2970 2971 2983 3005 3040", "structure_Å": "Al1 0.00 0.00 1.92; C2 -3.44 -1.97 2.73; H3 -4.25 -1.34 2.32; H4 -2.87 -1.36 3.46; H5 -3.90 -2.82 3.25; N6 -2.55 -2.39 1.63; C7 -1.41 -3.14 2.01; C8 -1.59 -4.17 3.10; H9 -2.57 -4.65 2.99; H10 -0.83 -4.95 3.05; H11 -1.54 -3.70 4.10; N12 -0.15 -2.56 1.80; C13 0.93 -3.05 2.68; H14 1.09 -4.13 2.61; H15 1.87 -2.55 2.39; H16 0.70 -2.78 3.73; H17 -0.06 -0.04 3.52; Co(s) 0.36 -1.46 0.08; Co(s) -0.90 0.81 -0.05; Co(s) 1.58 0.74 0.05; Co(s) -3.32 -3.47 0.11; Co(s) -2.15 -1.29 0.06; Co(s) -0.77 -3.62 0.14"}}, "run_times": ["a search for a fragment's poses with the learned potential PET-MAD (81 atoms): 651 s on 16 vCPUs (AMD EPYC).", "a search for a step's saddles with the learned potential PET-MAD (81 atoms): 1,064 s on 16 vCPUs (AMD EPYC).", "rev-vdW-DF2 search for a saddle and its ends in our DFT code, with the learned potential PET-MAD choosing the steps, 2 runs (81 atoms): 802 to 1,429 s each on 16 vCPUs (Intel Xeon).", "rev-vdW-DF2 relaxation of a slab in our DFT code (64 atoms): 82 s on 16 vCPUs (Intel Xeon).", "rev-vdW-DF2 single point on a slab in our DFT code, with a search for lower electronic states, 3 runs (64 to 81 atoms): 138 to 294 s each on 16 vCPUs (AMD EPYC, Intel Xeon).", "r²SCAN+rVV10 single point on a slab in our DFT code, with a search for lower electronic states, 2 runs (64 to 81 atoms): 241 to 586 s each on 16 vCPUs (AMD EPYC, Intel Xeon).", "optB88-vdW single point on a slab in our DFT code, with a search for lower electronic states, 2 runs (64 to 81 atoms): 277 to 330 s each on 16 vCPUs (Intel Xeon).", "RPBE single point on a slab in our DFT code, with a search for lower electronic states, 2 runs (64 to 81 atoms): 124 to 268 s each on 16 vCPUs (AMD EPYC).", "searches for saddles and their ends with a learned potential, and not DFT (81 atoms): 31 s on one shared H100.", "rev-vdW-DF2 force constants of an adsorbate by finite differences in our DFT code, 3 runs (81 atoms): 753 to 2,268 s each on 16 vCPUs (AMD EPYC, Intel Xeon)."]}